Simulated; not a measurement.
{"formula": "VN", "space_group": "Fm-3m", "property": "the elastic constants, and the bulk, shear and Young's moduli", "method": {"name": "small strains, starting from the crystal as relaxed in PBEsol", "program": "our DFT code", "run_in": "PBEsol", "as_run": ["Our DFT code strained the relaxed crystal, in PBEsol."], "in_general": "The cell is strained slightly along each independent direction, its atoms are relaxed, and the elastic constants are read from the stresses, in the ground state's own method and magnetic order. The moduli are Hill's means for a dense polycrystal at 0 K. They say how a perfect crystal gives at first, and nothing of when it yields or breaks. Our DFT code, VASP or ABINIT gives the forces and stresses, and our own scripts fit the constants to them. Outside our DFT code they also relax the atoms, and they correct VASP's stress for its cutoff."}, "notes": ["Our DFT code strained the relaxed crystal, in PBEsol."], "structure": {"cell": {"a": 4.073}, "sites": [["V", "4a", 0, 0, 0], ["N", "4b", 0.5, 0.5, 0.5]], "relaxed_in": "PBEsol", "starting_structure": "a measured one from the Crystallography Open Database"}, "values": {"bulk_modulus_in_GPa": 346, "shear_modulus_in_GPa": 171, "Young's_modulus_in_GPa": 440}, "notes_on_the_results": {"notes": ["Elastic constants in GPa (atoms relaxed under strains of about 2%): C₁₁ = 683, C₁₂ = 178, C₄₄ = 131.", "A polycrystal, by Hill's mean: bulk modulus 346 GPa, shear modulus 171 GPa, Young's modulus 440 GPa, Poisson's ratio 0.29."]}, "run_times": {"this_calculation": ["Our DFT code, PBEsol relaxation in a fixed cell for the elastic constants, 2 runs (2 atoms, 28×28×28 k-mesh, 1 step): 22 s each on 16 vCPUs (Intel Xeon)."]}}